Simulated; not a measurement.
{"formula": "PtCrSbO6", "space_group": "P4_2nm", "property": "piezoelectric response", "method": {"name": "r²SCAN+U (U = 1 eV on Cr), from the Berry phases and stresses of strained cells, the Born charges and the vibrations at Γ, at 0 K, with those charges from Berry phases, and with the electronic permittivity in PBEsol+U (U = 2.8 eV on Cr), in its magnetic order", "program": "dft", "known_error": "In our tests of r²SCAN on three crystals like wurtzite, d₃₃ was 2 to 20% from the measured one, and a soft crystal's coefficients, or those whose electrons' and atoms' parts largely cancel, can be much further off; none of those tests was on a magnet."}, "notes": ["The coefficients are the independent ones of one domain, in Voigt's notation, with x along a and y in the plane of a and b. e is for a held strain, and d for a free crystal. Both change sign in the inverted crystal.", "The values leave out spin–orbit coupling.", "The remaining notes are on the crystal's structure and ground state.", "In our tests on oxides, the gap in r²SCAN with a U missed measured ones by 0.5 eV on average, and was about as often too wide as too narrow.", "r²SCAN+U can choose the wrong magnetic order, or give one to a crystal that really has none."], "caution": "Some of these results are doubtful; see the notes after them.", "structure": {"cell": {"a": 4.579, "c": 9.303}, "sites": [["Pt", "2a", 0, 0, 0], ["Cr", "2a", 0, 0, 0.3335], ["Sb", "2a", 0, 0, 0.6657], ["O", "4c", 0.1924, 0.1924, 0.1694], ["O", "4c", 0.1917, 0.1917, 0.4995], ["O", "4c", 0.194, 0.194, 0.8314]], "relaxed_in": "r²SCAN+U (U = 1 eV on Cr)", "starting_structure": "a calculated one from the Alexandria database"}, "values": {"largest_longitudinal_e_C_per_m2": 0.09, "largest_longitudinal_d_pC_per_N": 0.3, "largest_shear_d_pC_per_N": 0.7, "size_of_hydrostatic_d_pC_per_N": 0.1, "largest_longitudinal_g_mV_m_per_N": 3.0, "largest_thickness_coupling_k2_percent": 0.0, "largest_shear_thickness_coupling_k2_percent": 0.1, "largest_clamped_film_e31f_C_per_m2": 0.12, "largest_harvesting_figure_GPa": 0.15, "e_C_per_m2": {"e15": -0.08, "e31": -0.04, "e33": 0.09}, "d_pC_per_N": {"d15": -0.7, "d31": -0.2, "d33": 0.3}, "elastic_constants_GPa": {"C11": 281, "C12": 225, "C13": 160, "C33": 509, "C44": 113, "C66": 230}}, "ground_state": {"method": "r²SCAN+U", "program": "dft", "energy_above_hull_meV_per_atom": 0, "magnetic_order": "antiferromagnetic"}, "notes_on_the_results": {"notes": ["Perturbation theory here doesn't take r²SCAN with spin, so the electronic permittivity, on which k² and g rest in part, is PBEsol+U's. HSE06 gave no electronic permittivity. The response to a field didn't converge with the k-points of our usual mesh, and no finer one was run. So PBEsol stood in for HSE06, with a U of 2.8 eV on Cr. In our tests PBEsol+U's value was 8 to 34% above HSE06's in seven magnets, and 81% in one with a narrow gap, so it doesn't compare well with another crystal's in HSE06.", "The longitudinal e is largest in size along c, at +0.09 C/m². Of that, −0.09 comes from the electrons with the atoms held, and +0.18 from the atoms' shifts, to which the vibration at 698 cm⁻¹ (100% O, by kinetic energy) gives +0.12.", "A plate's most nearly longitudinal thickness vibration has a coupling k² of under 0.1%, however the plate is cut. A shear thickness vibration's k² is up to 0.1%, with the normal along any direction normal to c. Its motion is along (x, y, z) = (0.00, 0.00, 1.00) if the normal lies along x, with an e of 0.08 C/m² in size and a stiffness at zero field of 113 GPa. The static permittivity along that normal is 11.5.", "In a film that its substrate holds in the plane, the transverse coefficient e₃₁,f, which is the charge on its faces for a stretch in the plane, is up to 0.12 C/m² in size, with the film's normal along (x, y, z) = (0.89, 0.00, 0.45). With that normal, e₃₁,f is +0.12 C/m² for a stretch along (x, y, z) = (−0.45, 0.00, 0.89), against +0.02 for one across that. Of the +0.12, −0.08 comes from the electrons with the atoms held, and +0.20 from the atoms' shifts, to which the vibration at 631 cm⁻¹ (93% O, by kinetic energy) gives +0.38. The harvesting figure e₃₁,f²/ε is up to 0.15 GPa, with the normal along (x, y, z) = (0.89, 0.00, 0.46), where the film's relative permittivity is 11.5.", "In size, the largest longitudinal d is 0.3 pC/N, along c. The largest voltage coefficient g of a plate with electrodes on its faces, which is d over the free crystal's permittivity, both along its normal, is 3.0 mV m/N, along c. The largest shear coefficient of any cut is 0.7 pC/N in size, with the field along any direction normal to c, and the shear in a plane that contains the field. The hydrostatic coefficient, which is the polarisation that an equal pressure on all sides gives, is 0.1 pC/N in size. For a field along the polar axis, in whichever sense gives the larger result, the least of the three principal strain coefficients is −0.2 pC/N. That is no further from zero than its error of 0.8 pC/N, so its sign isn't settled.", "No total e here reaches 0.1 C/m², and two programs' values can differ by 0.02 C/m², so e and the figures that follow from it are rough.", "For comparison, the crystal was relaxed again and calculated wholly in PBEsol, with a U of 2.8 eV on Cr. Its volume there is 0.2% smaller. Its gap on the k-mesh is then 1.07 eV. That gives a largest longitudinal e of 0.10 C/m² and d of 0.4 pC/N. That relaxation, and any run in PBEsol with phonons or Berry phases, count in this record's times, but not in its values."]}, "run_times": {"this_property": ["r²SCAN+U finite-difference Γ-point phonons with their ground state (36 atoms, 36 k-points, spin-polarised): 7.0 min on 16 vCPUs (AMD EPYC).", "r²SCAN+U single point with Berry-phase polarisation, 27 runs (36 atoms, 5×5×5 k-mesh, spin-polarised): 27 s to 2.4 min each on 16 vCPUs (AMD EPYC), summing to 35 min.", "HSE06 single point (36 atoms, 16 k-points, spin-polarised): 60 s on 16 vCPUs (AMD EPYC).", "HSE06 DFPT permittivity and Born charges with their ground state (36 atoms, 16 k-points, spin-polarised): 26 min on 32 vCPUs (AMD EPYC).", "PBEsol+U single point (36 atoms, 32 k-points, spin-polarised): 27 s on 4 vCPUs (AMD EPYC).", "PBEsol+U single point, 2 runs (36 atoms, 100 k-points, spin-polarised): 18 to 19 s each on 16 vCPUs (AMD EPYC).", "PBEsol+U single point with band energies, 4 runs (36 atoms, 100 k-points, spin-polarised): from 31 s (bands at 22 k-points) to 51 s (bands at 40 k-points) on 16 vCPUs (AMD EPYC), summing to 2.6 min.", "PBEsol+U DFPT permittivity and Born charges with their ground state (36 atoms, 75 k-points, further k-points of its own for the field's response, spin-polarised): 2.2 min on 16 vCPUs (AMD EPYC).", "PBEsol+U relaxation (36 atoms, 32 k-points, spin-polarised, 6 steps): 19 s on 16 vCPUs (AMD EPYC).", "PBEsol+U DFPT Γ-point phonons, permittivity and Born charges with their ground state (36 atoms, 75 k-points, further k-points of its own for the field's response, spin-polarised): 6.6 min on 16 vCPUs (AMD EPYC).", "PBEsol+U single point with Berry-phase polarisation, 5 runs (36 atoms, 5×5×5 k-mesh, spin-polarised): 28 to 47 s each on 16 vCPUs (AMD EPYC), summing to 3.0 min.", "Together these used 30 vCPU-hours."]}}